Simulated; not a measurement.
{"formula": "CaCuN", "space_group": "P4/mmm", "property": "electric field gradients and quadrupole couplings", "method": {"name": "r²SCAN", "program": "dft", "known_error": "In our tests on 74 crystals, 83 quadrupole couplings of various elements lay typically 10% from the measured ones, and within 25% four times in five, though small ones can be far off."}, "notes": ["The gradients are for atoms at rest. Vzz is the tensor's principal value of largest size. A coupling is the size of eQVzz/h, for the isotope's tabulated quadrupole moment Q (Stone, IAEA, INDC(NDS)-0833, 2021)."], "caution": "Some of these results are doubtful; see the notes after them.", "values": {"sites": {"Ca": {"Vzz_1e21_V_per_m2": 8.73, "asymmetry": 0.0, "isotope": "43Ca", "quadrupole_coupling_size_MHz": 8.61, "highest_NQR_line_MHz": 1.85}, "Cu": {"Vzz_1e21_V_per_m2": -9.69, "asymmetry": 0.0, "Vzz_axis": "along c (towards a neighbouring N)", "isotope": "63Cu", "quadrupole_coupling_size_MHz": 51.5, "highest_NQR_line_MHz": 25.8}, "N": {"Vzz_1e21_V_per_m2": 3.96, "asymmetry": 0.0, "isotope": "14N", "quadrupole_coupling_size_MHz": 1.96, "highest_NQR_line_MHz": 1.47}}}, "structure": {"cell": {"a": 3.54, "c": 3.662}, "sites": [["Ca", "1a", 0, 0, 0], ["Cu", "1d", 0.5, 0.5, 0.5], ["N", "1c", 0.5, 0.5, 0]], "relaxed_in": "r²SCAN", "starting_structure": "a calculated one from the Alexandria database"}, "ground_state": {"method": "r²SCAN", "program": "dft", "energy_above_hull_meV_per_atom": 89, "magnetic_order": "none"}, "notes_on_the_results": {"notes": ["By Löwdin's projections, Cu's d orbitals hold 9.57 electrons, and dxy + dx²−y² − (dxz + dyz)/2 − dz² is +0.30, with z along the axis of Vzz. These counts move charge from anions to cations, so they compare only between sites with like neighbours, and to about 0.03 electron. A positive imbalance makes Vzz more positive, but uneven p orbitals, which aren't counted, often outweigh it.", "At Ca and N, a coarser mesh of k-points may change the gradient by up to a quarter, or by 0.04 × 10²¹ V/m² where it is small.", "The remaining notes are on the crystal's structure and ground state.", "The crystal lies 89 meV per atom above another structure of this formula, one from Alexandria in space group P4_2/mmc.", "The ground state's bands, in r²SCAN, touch or overlap only slightly, and that functional can close a real gap."]}, "run_times": {"this_property": ["r²SCAN single point with electric field gradients (3 atoms, 21,296 k-points): 5 s on 16 vCPUs (AMD EPYC).", "r²SCAN single point with electric field gradients (3 atoms, 8,192 k-points): 22 s on 4 vCPUs (Intel Xeon).", "r²SCAN single point (3 atoms, 4,394 k-points): 16 s on 4 vCPUs (Intel Xeon).", "Together these used 3.9 vCPU-minutes."]}}